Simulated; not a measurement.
{"formula": "Sc4MgRu", "space_group": "P4/mmm", "property": "magnetic moments under pressure", "method": {"name": "r²SCAN, from cells of slightly less and more volume with the shape and atoms relaxed, at 0 K", "program": "dft", "known_error": "In our tests of r²SCAN on three strongly magnetic metals, the net moment's fall with pressure was within 12% of the measured one in two of them, but three times too small in YFe₂, and in 29 crystals whose d ln m/d ln V was 1 or more, another meta-GGA found no magnetic order in half, and typically differed by a factor of two in the rest."}, "notes": ["The remaining notes are on the crystal's structure and ground state.", "r²SCAN can give a metal moments that are too large, or that the real one lacks, and can choose the wrong order."], "structure": {"cell": {"a": 3.273, "c": 12.155}, "sites": [["Sc", "2g", 0, 0, 0.3758], ["Sc", "2h", 0.5, 0.5, 0.1851], ["Mg", "1a", 0, 0, 0], ["Ru", "1d", 0.5, 0.5, 0.5]], "relaxed_in": "r²SCAN", "starting_structure": "a calculated one from the Alexandria database"}, "values": {"log_moment_slope_with_log_volume": 0.64, "hydrostatic_bulk_modulus_GPa": 64.2}, "ground_state": {"method": "r²SCAN", "program": "dft", "energy_above_hull_meV_per_atom": 47, "magnetic_order": "antiferromagnetic"}, "notes_on_the_results": {"notes": ["With 2% less and more volume (steps of 0.02 in ln V), and the shape and atoms relaxed, in the same magnetic order, the pressure changes by +1.33 and −1.24 GPa, which is a bulk modulus of 64.2 GPa. Each 1% of volume changes a by 0.21% and c by 0.58%.", "The integral of the spin density's size, which is 0.46 μB per atom, changes by −1.24% when squeezed and by +1.31% when stretched, so d ln m/d ln V is 0.64."]}, "run_times": {"this_property": ["r²SCAN relaxation in a fixed cell, 5 runs (12 atoms, 324 k-points, spin-polarised): from 24 s to 80 s (both of those: 3 steps) on 16 vCPUs (Intel Xeon), summing to 3.4 min."]}}